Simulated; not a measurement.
{"formula": "HfP2S7", "space_group": "Fddd", "property": "band gap under pressure", "method": {"name": "r²SCAN+rVV10, from cells of slightly less and more volume with the shape and atoms relaxed, at 0 K", "program": "dft", "known_error": "In our tests of r²SCAN on nine mostly stiff crystals without moments, the gap's dE/d ln V was on average 1.0 eV from the measured one and its dE/dP 7 meV per GPa, though a soft crystal's error per GPa can be many times that."}, "notes": ["The slopes leave out spin–orbit coupling, which can change them.", "The remaining notes are on the crystal's structure and ground state.", "The gap in r²SCAN+rVV10 is typically 20 to 30% too narrow, by our tests."], "structure": {"origin_choice": 2, "cell": {"a": 8.591, "b": 14.852, "c": 29.758}, "sites": [["Hf", "16g", 0.125, 0.125, 0.0148], ["P", "32h", 0.1289, 0.3167, 0.1821], ["S", "16f", 0.125, 0.401, 0.125], ["S", "32h", 0.0301, 0.2852, 0.4244], ["S", "32h", 0.0763, 0.0037, 0.9481], ["S", "32h", 0.0892, 0.344, 0.7321]], "relaxed_in": "r²SCAN+rVV10", "starting_structure": "a guess, made by putting other elements into another crystal's structure, and relaxing or resizing it with learned potentials"}, "values": {"gap_slope_with_pressure_meV_per_GPa": -58.4, "gap_slope_with_log_volume_eV": 1.06, "least_direct_gap_slope_with_log_volume_eV": 3.06, "hydrostatic_bulk_modulus_GPa": 18.1}, "ground_state": {"method": "r²SCAN+rVV10", "program": "dft", "energy_above_hull_meV_per_atom": 0, "band_gap_eV": 2.02, "band_gap_with_spin_orbit_eV": 2.02, "magnetic_order": "none"}, "notes_on_the_results": {"notes": ["With 2% less and more volume (steps of 0.02 in ln V), and the shape and atoms relaxed, the pressure changes by +0.39 and −0.33 GPa, which is a bulk modulus of 18.1 GPa. Each 1% of volume changes a by 0.60%, b by 0.22% and c by 0.18%.", "The r²SCAN+rVV10 gap changes by −22 meV when squeezed and by +21 meV when stretched, so dE/d ln V is 1.06 eV and dE/dP is −58.4 meV per GPa.", "The least direct gap changes by −62 meV when squeezed and by +60 meV when stretched, so its dE/d ln V is 3.06 eV and its dE/dP is −168.6 meV per GPa."]}, "run_times": {"this_property": ["r²SCAN+rVV10 relaxation in a fixed cell, 8 runs (40 atoms, 48 k-points): from 23 s to 77 s (both of those: 3 steps) on 16 vCPUs, summing to 6.9 min.", "r²SCAN+rVV10 single point with band energies, 3 runs (40 atoms): from 19 s (15 k-points, bands at 26 k-points) to 31 s (12 k-points, bands at 25 k-points) on 16 vCPUs, summing to 78 s.", "Together these used 2.2 vCPU-hours."]}}